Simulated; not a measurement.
{"formula": "EuAg2SiSe4", "space_group": "I222", "property": "altermagnetism and spin splitting", "method": {"name": "r²SCAN+rVV10", "program": "dft", "known_error": "Its classing of a given order agreed with a second analysis for all 137 antiferromagnets in our tests, so it is as sure as the calculated order and structure."}, "notes": ["These values belong to the calculated collinear order, which may well not be the real one, and another order would have others.", "In the calculated order, spins are opposed in all of the Eu–Eu pairs at 6.31 Å and in none at 7.05 Å. The real crystal's pattern can be another.", "The remaining notes are on the crystal's structure and ground state.", "r²SCAN can make the volume of a compound of divalent Eu 5% too small.", "r²SCAN puts europium's filled 4f states too high, so the real gap may be much wider than r²SCAN's.", "r²SCAN+rVV10 can choose the wrong magnetic order, or give one to a crystal that really has none."], "caution": "The crystal's structure or ground state is in some doubt; see the notes after the results.", "structure": {"cell": {"a": 7.055, "b": 7.094, "c": 7.706}, "sites": [["Ag", "4i", 0, 0, 0.1919], ["Eu", "2b", 0.5, 0, 0], ["Si", "2d", 0, 0.5, 0], ["Se", "8k", 0.1914, 0.3133, 0.1647]], "relaxed_in": "r²SCAN+rVV10", "starting_structure": "a calculated one, made by putting other elements into a structure from the Materials Project or the Crystallography Open Database and relaxing it with the learned potential PET-OMat"}, "values": {"is_altermagnet": false, "largest_spin_moment_within_a_sphere_μB": 6.91}, "ground_state": {"method": "r²SCAN+rVV10", "program": "dft", "energy_above_hull_meV_per_atom": 36, "magnetic_order": "antiferromagnetic", "kind_of_order_is_decided_in_this_method": false}, "notes_on_the_results": {"notes": ["It isn't an altermagnet, since a translation takes one spin's atoms to the other's, which makes the two spins' bands the same at every k-point. None of the orders that were searched is one.", "The remaining notes are on the crystal's structure and ground state.", "The magnetic order is undecided, since the lowest states are too close to rank with confidence."]}}